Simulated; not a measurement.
{"formula": "Rb2NaAsCl6", "space_group": "I4/m", "property": "Bader charges", "method": {"name": "r²SCAN+rVV10, with Bader's analysis of the density", "program": "our DFT code", "known_error": "In our tests on over 100 crystals, our DFT code's and VASP's mean charges of an element differed by 0.01 e in the median, and by about 0.3 e at most, in perchlorates, where our DFT code's match a calculation with all the electrons."}, "notes": ["A Bader charge is not an oxidation state: in a salt it's usually smaller, and in an alloy it also counts how the atoms share the space.", "Our own script averages the atoms' charges, and gives any maximum of the density on a bond between two like atoms of a non-metal or metalloid to those atoms.", "The remaining notes are on the crystal's structure and ground state.", "The gap of a halide in r²SCAN+rVV10 is typically 25 to 35% too narrow, by our tests."], "values": {"mean_charges_e": {"Rb": 0.88, "Na": 0.88, "As": 1.39, "Cl": -0.67}, "mean_basin_volumes_Å3": {"Rb": 28.5, "Na": 8.6, "As": 13.6, "Cl": 32.0}}, "structure": {"cell": {"a": 7.196, "c": 10.49}, "sites": [["Rb", "4d", 0, 0.5, 0.25], ["Na", "2a", 0, 0, 0], ["As", "2b", 0, 0, 0.5], ["Cl", "4e", 0, 0, 0.2616], ["Cl", "8h", 0.2142, 0.3059, 0]], "relaxed_in": "r²SCAN+rVV10", "starting_structure": "a calculated one from the Open Quantum Materials Database"}, "ground_state": {"method": "r²SCAN+rVV10", "program": "our DFT code", "energy_above_hull_meV_per_atom": 21, "magnetic_order": "none"}, "run_times": {"this_property": ["Our DFT code, r²SCAN+rVV10 single point with Bader charges (10 atoms, 144 k-points): 29 s on 4 vCPUs (Intel Xeon)."]}}